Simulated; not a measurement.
{"formula": "Mg2Al2S5", "space_group": "P-3m1", "property": "point defect", "of": {"defect": "Li on Mg's site"}, "method": {"name": "DD-RSH-CAM supercell at one k-point, with the atoms held where r²SCAN+rVV10 left them after a search in PBEsol, and corrected for its size", "program": "VASP 6.6.1, with our DFT code for the band gap and the permittivities, and pydefect 0.10.1 for the correction", "known_error": "Four deep acceptors' levels were 0.4 to 1.2 eV deeper than measured."}, "notes": ["Charges from +1 to −1 were calculated, in a supercell of 63 atoms whose images lie 9.7 Å apart. There, at one mean-value k-point, away from Γ, VASP relaxed ten defect structures with PBEsol, and then, with r²SCAN+rVV10, the best at each charge that the defect held. A relaxation stops, often at its first step in the second functional, once it is predicted to gain under 4 meV more in the first or 8 meV in the second, and that gain is counted. One that runs out of steps may have up to 50 meV left. The size correction (after Kumagai and Oba) uses a static permittivity of 6.6 to 9.6 by axis.", "VASP then ran DD-RSH-CAM on four of the defect's structures and on the perfect cell, with the atoms held. Those are the states that were stable in r²SCAN or might become so, and the hybrid hasn't tested any other charge. The valence-band top is the perfect cell's highest level, moved by r²SCAN's step from its k-point to the true top, and the gap of 3.7 eV is DD-RSH-CAM's by our DFT code. DD-RSH-CAM's share of exact exchange falls from 100% at short range to 22% at long range, which is the inverse of the crystal's electronic permittivity, and is half way between at 0.4 Å.", "This Li has no valence electron left to give once the defect's charge is −1, so at +1 the further holes are on the host's atoms. Only the nearest neighbours are listed, so longer bonds may be left out.", "The remaining notes are on the crystal's structure and ground state.", "The gap in r²SCAN+rVV10 is typically 20 to 30% too narrow, by our tests."], "caution": "Some of these results are doubtful; see the notes after them.", "structure": {"cell": {"a": 3.683, "c": 15.205}, "sites": [["Mg", "2d", "1/3", "2/3", 0.0992], ["Al", "2d", "1/3", "2/3", 0.6692], ["S", "1a", 0, 0, 0], ["S", "2d", "1/3", "2/3", 0.3934], ["S", "2d", "1/3", "2/3", 0.811]], "relaxed_in": "r²SCAN+rVV10", "starting_structure": "a calculated one, made by putting other elements into a structure from the Materials Project or the Crystallography Open Database and relaxing it with the learned potential PET-OMat"}, "values": {"host_band_gap_eV": 3.66, "stable_charges": [1, -1], "transition_levels": [{"charges": "+1/-1", "above_valence_band_eV": 0.96, "below_conduction_band_eV": 2.71}]}, "ground_state": {"method": "r²SCAN+rVV10", "program": "our DFT code", "energy_above_hull_meV_per_atom": 29, "magnetic_order": "none"}, "notes_on_the_results": {"notes": ["As the Fermi level rises through the gap, the defect's charge goes from +1 to −1. (+1/−1) lies 0.96 eV above the valence-band top and 2.71 eV below the conduction-band bottom. It takes more than one electron at once (negative U), and there the charge 0 lies 0.20 eV higher.", "Counting from the valence-band top, the study from r²SCAN+rVV10's energies, in HSE06's gap of 2.9 eV, has (+1/0) unsettled at 0.04 eV; (0/−1) at 0.68 eV. That puts (0/−1) 2.26 eV below HSE06's conduction-band bottom. That study's energy at a charge of 0 isn't plain r²SCAN's, whose self-interaction tends to spread a carrier. The trapped hole's energy is taken from its orbital, as calculated in the same structure without that carrier.", "At a charge of −1, it has 6 S at 2.49 to 2.65 Å, where Mg had 6 S at 2.53 to 2.61 Å. At a charge of +1, it has 6 S at 2.40 to 2.64 Å, where Mg had 6 S at 2.53 to 2.61 Å, and lies 0.4 Å off the site, and 2 S atoms have moved 0.8 Å off their sites, and two S have formed a bond of 2.13 Å.", "With self-interaction taken out, the study in r²SCAN traps a hole 0.68 eV from the valence-band top, at a charge of 0. Methods can differ by half an eV or more on such a carrier, even on one structure."]}, "run_times": {"this_property": ["Our DFT code, r²SCAN DFPT permittivity and Born charges with their ground state (9 atoms, 144 k-points, further k-points of its own for the field's response): 79 s on 4 vCPUs (AMD EPYC 7R43).", "Our DFT code, RPA@r²SCAN dielectric matrix at one q-point with its ground state (9 atoms, 9 k-points, 745 empty bands, 150 eV screening cutoff): 12 s on 16 vCPUs (AMD EPYC).", "Our DFT code, DD-RSH-CAM single point (9 atoms, 72 k-points): 13 s on 16 vCPUs (AMD EPYC).", "Our DFT code, DD-RSH-CAM's screened stand-in single point with band energies (9 atoms, 72 k-points, bands at 1 k-point): 27 s on 16 vCPUs (Intel Xeon).", "Our DFT code, r²SCAN single point, 2 runs (9 atoms): 6 s (300 k-points) and 8 s (72 k-points) on 4 vCPUs (AMD EPYC).", "Our DFT code, r²SCAN single point with band energies, 2 runs (9 atoms, 72 k-points): 7 s (bands at 26 k-points) and 11 s (bands at 74 k-points) on 4 vCPUs (AMD EPYC).", "Our DFT code, HSE06 single point with band energies (9 atoms, 72 k-points, bands at 1 k-point): 22 s on 16 vCPUs (AMD EPYC).", "Our DFT code, r²SCAN single point with band energies (9 atoms, 144 k-points, bands at 4 k-points): 6 s on 4 vCPUs (Intel Xeon 6975P-C).", "Our DFT code, r²SCAN DFPT Γ-point phonons, permittivity and Born charges with their ground state (9 atoms, 144 k-points, further k-points of its own for the field's response): 74 s on 4 vCPUs (Intel Xeon 6975P-C).", "pydefect, finite-size charge corrections, 17 runs: 2 to 4 s each on 4 vCPUs, summing to 42 s.", "Its runs, timed or not, include those on the perfect crystal, and the semilocal search for the defect's structures."]}}